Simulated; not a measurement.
{"conductor": "AuAl2 (fluorite)", "space_group": "Fm-3m (225)", "shape": "a free-standing (111) film with both faces ending in Al that, as cut, lies 0.87 Å above the next layer, of Au", "atoms_in_the_bare_cut's_repeat": "Al4Au2", "nominal_thickness_nm_at_r²SCAN's_lattice": 0.69, "series": ["The (111) films of AuAl2 (fluorite) with both faces ending in Al that, as cut, lies 0.87 Å above the next layer, of Au", "Conductors' bare films of about 0.7 nm in thickness"], "about": "The ballistic conductance counts the channels that are open along the current, with the atoms at rest. It's the most that this perfect periodic structure could pass, with ideal contacts, and isn't a resistivity: a real line conducts far less once it's longer than a mean free path, and roughness can scatter its surface's states most.", "method": "Plane-wave PAW DFT in VASP, in r²SCAN, PBEsol, RPBE and PBEsol+SOC, at 450 eV, with the datasets Al and Au, about 15 Å of vacuum and no dipole correction. The structure is r²SCAN's, and in PBEsol and RPBE it's scaled evenly to that method's own bulk volume, without being relaxed again. PBEsol+SOC adds spin–orbit coupling to PBEsol's converged potential, without further self-consistency. The self-consistent run, which gives the work function, has a Gaussian smearing of 0.06 eV, and k-points that span 60 Å or more. In its fixed potential we took the bands and their slopes at 532 k-points in r²SCAN, on a mesh that is 3 times as fine near the Fermi level. Our own script then continued each level linearly across its cell of that mesh, found the chemical potential at 300 K, and averaged the number of open channels over the electrons' energies. The bulk's values are calculated likewise, along the same direction. The nominal thickness is that of a layer that holds the conductor's atoms at the bulk's mean volume for an atom. The excess energy is at 0 K, over as much of the bulk crystal as its atoms make. 1 fΩ m² is 10⁻¹⁵ Ω m², and one quantum is 77.5 µS.", "structure_found_by": "It's a flat cut through the crystal. It keeps r²SCAN's bulk lattice along its plane, in the shortest repeat. PBEsol relaxed all its atoms, both as cut and from a shaken start with no symmetry. The shaken one ended no lower, to within 4 meV, so r²SCAN then relaxed the other. Longer repeats and other packings weren't searched, so it needn't be the lowest form, and a real film might reconstruct or break up. r²SCAN's relaxation has 0.1 eV of smearing, and k-points that span 40 Å or more. With those it also tried a start with parallel moments and one with mixed signs. No moment of 0.1 μB stayed that lowers the cell by 3 meV, so the final runs start with no spin.", "tests": "Our sums gave free electrons' exact conductance within 1% in one, two and three dimensions, but they can miscount at a node or a small gap, usually upwards, unless the mesh there is very fine. Several metals' bulk conductances are within about 1% of those that a second code, our DFT code, gave by another method, and CoSi's and CuAl2's within 3%. A finer mesh moved most tested bulks' by at most about 1%. In seven films, of Cu, Ru, Mo, NiAl, MoP, CoSi and NbAs, a cutoff of 600 eV, 5 Å more vacuum, denser k-points or a finer mesh for the bands moved r²SCAN's conductance by at most 1.1%, its excess energy by 0.4% and its work function by 0.03 eV (0.7%). ", "lab_check": "The conductance hasn't been checked against measurements. The work functions missed our check, on 24 clean faces of ten elements, in films of 1.5 nm or more, against Derry, Kern and Worth's recommended values (as arXiv:1902.07811 quotes them). On average r²SCAN's were 0.28 eV (5.9%) off, PBEsol's 0.20 eV (4.2%) and RPBE's 0.41 eV (8.7%), mostly too low, where our mark was 5%. Their changes between faces were 38 to 43% off, against a mark of 35%, though about 89% had the right sign.", "results": {"r²SCAN": {"ballistic_conductance_along": {"[10-1]": {"in_quanta_of_2e2_over_h_per_nm_of_width": 7.56, "per_area_of_the_cross_section_per_fOhm_m2": 0.845, "the_bulk's_per_fOhm_m2": 0.712, "over_the_bulk's": 1.19, "quanta_with_the_chemical_potential_shifted_by_eV": {"-0.2": 6.77, "-0.1": 6.23, "+0.1": 7.8, "+0.2": 6.83}, "conductivity_over_the_bulk's_if_all_states_had_one_lifetime": 0.776}, "[1-21]": {"in_quanta_of_2e2_over_h_per_nm_of_width": 7.5, "per_area_of_the_cross_section_per_fOhm_m2": 0.838, "the_bulk's_per_fOhm_m2": 0.74, "over_the_bulk's": 1.13, "quanta_with_the_chemical_potential_shifted_by_eV": {"-0.2": 6.86, "-0.1": 6.2, "+0.1": 7.75, "+0.2": 6.85}, "conductivity_over_the_bulk's_if_all_states_had_one_lifetime": 0.776}}, "density_of_states_at_the_chemical_potential_per_eV_and_atom_of_the_conductor": 0.635, "the_bulk's_density_of_states": 0.292, "work_function_eV": 4.45, "excess_energy_eV_per_atom": 0.388, "excess_energy_per_nominal_surface_J_m2": 1.19}, "PBEsol": {"lengths_scaled_by": 0.9993, "ballistic_conductance_along": {"[10-1]": {"in_quanta_of_2e2_over_h_per_nm_of_width": 7.51, "per_area_of_the_cross_section_per_fOhm_m2": 0.84, "the_bulk's_per_fOhm_m2": 0.717, "over_the_bulk's": 1.17, "quanta_with_the_chemical_potential_shifted_by_eV": {"-0.2": 6.97, "-0.1": 6.3, "+0.1": 7.81, "+0.2": 6.78}, "conductivity_over_the_bulk's_if_all_states_had_one_lifetime": 0.766}, "[1-21]": {"in_quanta_of_2e2_over_h_per_nm_of_width": 7.43, "per_area_of_the_cross_section_per_fOhm_m2": 0.831, "the_bulk's_per_fOhm_m2": 0.746, "over_the_bulk's": 1.11, "quanta_with_the_chemical_potential_shifted_by_eV": {"-0.2": 7.03, "-0.1": 6.26, "+0.1": 7.78, "+0.2": 6.84}, "conductivity_over_the_bulk's_if_all_states_had_one_lifetime": 0.766}}, "density_of_states_at_the_chemical_potential_per_eV_and_atom_of_the_conductor": 0.645, "the_bulk's_density_of_states": 0.302, "work_function_eV": 4.4, "excess_energy_eV_per_atom": 0.386, "excess_energy_per_nominal_surface_J_m2": 1.19}, "RPBE": {"lengths_scaled_by": 1.015, "ballistic_conductance_along": {"[10-1]": {"in_quanta_of_2e2_over_h_per_nm_of_width": 7.04, "per_area_of_the_cross_section_per_fOhm_m2": 0.775, "the_bulk's_per_fOhm_m2": 0.698, "over_the_bulk's": 1.11, "quanta_with_the_chemical_potential_shifted_by_eV": {"-0.2": 6.83, "-0.1": 6.0, "+0.1": 7.67, "+0.2": 6.65}, "conductivity_over_the_bulk's_if_all_states_had_one_lifetime": 0.725}, "[1-21]": {"in_quanta_of_2e2_over_h_per_nm_of_width": 6.93, "per_area_of_the_cross_section_per_fOhm_m2": 0.763, "the_bulk's_per_fOhm_m2": 0.728, "over_the_bulk's": 1.05, "quanta_with_the_chemical_potential_shifted_by_eV": {"-0.2": 6.83, "-0.1": 5.91, "+0.1": 7.6, "+0.2": 6.68}, "conductivity_over_the_bulk's_if_all_states_had_one_lifetime": 0.725}}, "density_of_states_at_the_chemical_potential_per_eV_and_atom_of_the_conductor": 0.633, "the_bulk's_density_of_states": 0.309, "work_function_eV": 4.21, "excess_energy_eV_per_atom": 0.305, "excess_energy_per_nominal_surface_J_m2": 0.91}, "PBEsol+SOC": {"lengths_scaled_by": 0.9993, "ballistic_conductance_along": {"[10-1]": {"in_quanta_of_2e2_over_h_per_nm_of_width": 7.23, "per_area_of_the_cross_section_per_fOhm_m2": 0.808, "the_bulk's_per_fOhm_m2": 0.666, "over_the_bulk's": 1.21, "quanta_with_the_chemical_potential_shifted_by_eV": {"-0.2": 5.52, "-0.1": 5.35, "+0.1": 7.6, "+0.2": 6.44}, "conductivity_over_the_bulk's_if_all_states_had_one_lifetime": 0.794}, "[1-21]": {"in_quanta_of_2e2_over_h_per_nm_of_width": 7.07, "per_area_of_the_cross_section_per_fOhm_m2": 0.791, "the_bulk's_per_fOhm_m2": 0.691, "over_the_bulk's": 1.14, "quanta_with_the_chemical_potential_shifted_by_eV": {"-0.2": 5.47, "-0.1": 5.25, "+0.1": 7.57, "+0.2": 6.49}, "conductivity_over_the_bulk's_if_all_states_had_one_lifetime": 0.794}}, "density_of_states_at_the_chemical_potential_per_eV_and_atom_of_the_conductor": 0.671, "the_bulk's_density_of_states": 0.302}}, "agreement_on_the_conductance_per_area": {"[10-1]": {"range_across_methods_as_percent_of_their_mean": 9, "it_is": "above the bulk's in every method"}, "[1-21]": {"range_across_methods_as_percent_of_their_mean": 9, "it_is": "above the bulk's in every method"}}, "inside_the_film": {"about": "In r²SCAN. The shares of the conductance along [10-1] weigh each state by its projections on the atoms' spheres, which favour d orbitals.", "layers": 6, "spacings_of_the_top_layers_in_the_bulk_and_here_A": [[0.867, 0.685], [0.867, 0.854], [1.733, 1.771]], "percent_of_the_conductance_by_layer_from_the_top": [["Al", 11.9], ["Au", 29.3], ["Al", 8.8], ["Al", 8.8], ["Au", 29.3], ["Al", 11.9]]}, "structure_in_r²SCAN": {"repeat_A": [[4.2457, 0.0, 0.0], [2.1228, 3.6769, 0.0]], "currents'_directions": {"[10-1]": [1.0, 0.0, 0.0], "[1-21]": [0.0, -1.0, 0.0]}, "atoms_A": [["Al", 0.0, 0.0, 7.675], ["Au", 4.246, 2.451, 8.361], ["Al", 2.123, 1.226, 9.214], ["Al", 4.246, 2.451, 10.986], ["Au", 2.123, 1.226, 11.839], ["Al", 0.0, 0.0, 12.525]]}, "run_times": ["r²SCAN relaxation of a bulk crystal, in VASP, 2 runs (3 atoms): 28 to 55 s each on 16 vCPUs (AMD EPYC, Intel Xeon).", "r²SCAN bands of a bulk crystal, in VASP (3 atoms): 250 s on 32 vCPUs (AMD EPYC).", "PBEsol relaxation of a bulk crystal, in VASP, 2 runs (3 atoms): 12 to 22 s each on 16 vCPUs (AMD EPYC, Intel Xeon).", "PBEsol bands of a bulk crystal, in VASP (3 atoms): 193 s on 32 vCPUs (AMD EPYC).", "RPBE relaxation of a bulk crystal, in VASP, 2 runs (3 atoms): 10 to 20 s each on 16 vCPUs (Intel Xeon).", "RPBE bands of a bulk crystal, in VASP (3 atoms): 157 s on 32 vCPUs (AMD EPYC).", "PBEsol bands with spin–orbit coupling of a bulk crystal, in VASP (3 atoms): 761 s on 32 vCPUs (Intel Xeon).", "PBEsol relaxation of a film, in VASP, 2 runs (6 atoms): 55 to 206 s each on 16 vCPUs (AMD EPYC).", "r²SCAN relaxation of a film, in VASP (6 atoms): 126 s on 16 vCPUs (AMD EPYC).", "r²SCAN single point of a film, in VASP, 2 runs (6 atoms): 118 to 160 s each on 16 vCPUs (AMD EPYC).", "r²SCAN bands of a film, in VASP (6 atoms): 2,072 s on 16 vCPUs (Intel Xeon).", "r²SCAN single point of a bulk crystal, in VASP (3 atoms): 123 s on 16 vCPUs (AMD EPYC).", "PBEsol bands of a film, in VASP (6 atoms): 807 s on 16 vCPUs (Intel Xeon).", "PBEsol single point of a bulk crystal, in VASP (3 atoms): 47 s on 16 vCPUs (Intel Xeon).", "RPBE bands of a film, in VASP (6 atoms): 610 s on 16 vCPUs (Intel Xeon).", "RPBE single point of a bulk crystal, in VASP (3 atoms): 59 s on 16 vCPUs (AMD EPYC).", "PBEsol bands with spin–orbit coupling of a film, in VASP (6 atoms): 3,125 s on 16 vCPUs (Intel Xeon)."]}